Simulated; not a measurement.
{"material": "amorphous Si₈₁Sr₁₉ oxynitride with 56% N", "nominal_atomic_percent": {"N": 32.8, "O": 25.77, "Si": 33.55, "Sr": 7.87}, "how_its_cells_were_made": "The learned potential PET-MAD-S 1.6 cooled 6 melts of about 100 atoms (starting temperature 3700 to 4300 K) at 80 to 94 K/ps, with its pressure corrected to DFT's, to 45% of their starting temperature, and then to 300 K in a few ps. VASP, in r²SCAN+rVV10 without spin, then relaxed each glass's atoms and volume at 0 K. Springs kept the hot anions from pairing. So fast a quench leaves more disorder than a real glass has, and the composition may really crystallise or unmix.", "cell": "Number 1 of 6. One cell's values scatter about the glass's.", "atoms_in_the_cell": {"N": 34, "O": 27, "Si": 35, "Sr": 8}, "structure": {"method": "A learned potential's quench, last relaxed in r²SCAN+rVV10 by our DFT code.", "cubic_cell_side_angstrom": 11.088, "positions_angstrom": {"N": [[7.51, 10.44, 4.29], [9.96, 1.69, 7.2], [8.95, 2.25, 2.65], [3.38, 10.73, 8.05], [9.99, 5.01, 2.95], [10.07, 8.44, 10.28], [9.49, 0.31, 10.44], [0.27, 8.4, 2.33], [2.88, 9.47, 1.23], [7.48, 4.9, 2.91], [2.53, 3.21, 9.14], [5.28, 6.36, 3.2], [4.78, 3.67, 10.72], [1.67, 7.37, 0.1], [5.57, 4.33, 5.15], [2.66, 7.52, 3.05], [2.86, 0.7, 10.69], [7.49, 10.1, 10.33], [2.57, 2.95, 1.07], [4.98, 3.93, 7.9], [0.05, 4.3, 7.87], [0.43, 2.26, 10.79], [7.27, 2.19, 10.66], [9.02, 4.16, 6.22], [4.8, 9.72, 10.26], [10.32, 0.71, 4.67], [3.27, 5.5, 1.25], [5.85, 1.41, 3.8], [4.99, 3.74, 2.44], [0.63, 2.77, 3.2], [0.96, 10.56, 6.47], [9.12, 6.4, 7.91], [6.83, 5.93, 7.19], [1.37, 2.31, 6.41]], "O": [[8.66, 7.41, 2.6], [3.32, 1.99, 3.42], [6.83, 7.64, 9.48], [1.47, 8.92, 8.81], [2.49, 4.63, 6.81], [9.03, 9.65, 1.44], [8.95, 3.36, 9.0], [3.51, 5.75, 9.59], [0.4, 6.69, 6.47], [7.41, 1.44, 6.01], [8.5, 6.52, 5.01], [7.41, 5.21, 9.94], [4.45, 7.47, 0.3], [0.58, 6.57, 9.09], [1.7, 0.55, 2.15], [5.89, 9.54, 7.91], [0.77, 0.39, 8.9], [0.59, 10.54, 0.16], [5.14, 1.19, 9.55], [5.16, 1.46, 1.19], [8.97, 10.42, 6.5], [5.2, 10.98, 5.88], [8.87, 4.13, 0.62], [3.95, 8.69, 6.23], [5.67, 9.17, 1.79], [9.78, 9.2, 4.12], [7.64, 0.8, 8.36]], "Si": [[5.86, 4.78, 3.55], [8.11, 3.7, 10.31], [10.81, 6.03, 7.81], [9.09, 10.49, 4.86], [9.78, 8.67, 2.54], [8.42, 5.68, 6.43], [0.25, 1.03, 6.26], [4.85, 2.07, 2.76], [1.76, 8.18, 1.72], [0.02, 0.73, 10.31], [5.78, 4.7, 6.71], [6.53, 0.54, 4.99], [7.58, 6.35, 8.7], [7.94, 0.68, 9.91], [5.56, 2.14, 10.8], [3.14, 6.54, 10.98], [1.97, 2.1, 2.49], [4.01, 4.11, 9.21], [1.59, 10.41, 8.01], [8.74, 5.99, 3.48], [3.99, 0.02, 9.62], [2.08, 2.3, 10.56], [1.59, 3.52, 7.6], [9.2, 9.72, 10.83], [6.28, 9.24, 9.46], [4.47, 9.1, 0.73], [3.77, 6.44, 2.61], [8.8, 3.89, 2.33], [0.54, 8.01, 9.92], [8.52, 0.83, 7.03], [4.55, 9.96, 7.02], [9.73, 3.36, 7.53], [10.34, 1.88, 3.45], [3.95, 3.96, 1.12], [2.04, 10.85, 0.79]], "Sr": [[3.91, 2.3, 5.95], [2.74, 6.9, 7.47], [1.02, 8.69, 4.85], [5.6, 8.66, 4.23], [0.43, 4.55, 5.03], [6.84, 6.8, 0.97], [7.32, 0.29, 1.96], [0.37, 4.57, 0.88]]}}, "density": {"method": "The volume that VASP's r²SCAN+rVV10 gave after the learned potential's quench.", "known_error": "It was 4% from the measured density (root mean square) in 45 oxide glasses and dense films.", "g_per_cm3": 3.16}, "thermal_conductivity": {"method": "Calculated by the harmonic theory of Allen and Feldman, in r²SCAN+rVV10 without spin, by our plane-wave PAW DFT code. That relaxed the cell's atoms again at its volume, to 0.003 eV/Å, and found its force constants by perturbation theory, at 500 eV and Γ. They were interpolated to 4×4×4 wavevectors, with the long-ranged forces of the Born charges. A mode's diffusivity sums its couplings to the others by the heat flux, and we gave that sum's delta function a Gaussian's standard deviation of 1.5 meV, which is four spacings of the lower half of the modes. The modes have Bose–Einstein statistics, and the structure is frozen at every temperature. Anharmonicity, the long free paths of sound waves, any electrons' heat and a film's interfaces are left out.", "known_error": "It usually reads low, and it failed its check on films. For about 55 bulk oxide glasses at room temperature, it gave a median 0.8 of the measured value, and 0.65 to 1.1 for eight in ten. About a quarter of those were measured as diffusivities, which we multiplied by our own heat capacities. For 19 oxide and nitride films the median was 0.8 too, but that range was 0.5 to 1.6, and it predicted the changes between one laboratory's films no better than assuming none. In–Zn and In–Ga–Zn oxides read 0.45 to 0.75, and no oxide of Hf or Zr could be checked. Other temperatures are nearly unchecked, and the cold values can be much lower still, as Si₃N₄'s was at 100 K.", "at_300_k_w_per_m_k": 0.945, "along_x_y_and_z_at_300_k_w_per_m_k": [0.965, 0.93, 0.94], "by_temperature_w_per_m_k": {"100 K": 0.407, "150 K": 0.609, "200 K": 0.757, "250 K": 0.865, "300 K": 0.945, "400 K": 1.05, "500 K": 1.12, "600 K": 1.16}}, "dielectric_response": {"method": "Perturbation theory in r²SCAN+rVV10 by our DFT code, on a shifted 2×2×2 mesh, with the ions' part from the harmonic modes at Γ. One soft mode can dominate that part in a cell.", "known_error": "These weren't themselves checked against measurements. In 356 oxide cells both constants were a median 2% above those of a method in VASP, whose static constant erred by about 25% against measured oxides. That one was 1.6 to 1.8 times too high for five of nine films with much La or Zr, and only 0.4 to 0.6 of the four highest measured constants, those of Nb₂O₅, SrTa₂O₆, LaLuO₃ and a bismuth borate.", "electronic_dielectric_constant": 3.29, "static_dielectric_constant": 8.04, "mean_born_charges_e": {"N": -2.26, "O": -1.97, "Si": 3.14, "Sr": 2.48}}, "run_times": ["r²SCAN+rVV10 relaxation, perturbation theory with a field and Allen–Feldman sums in our DFT code (104 atoms): 437 s on 16 vCPUs (AMD EPYC)."]}